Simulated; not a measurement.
{"formula": "C18H22CuN4O6", "space_group": "P-1", "property": "orbital make-up of the electronic states", "method": {"name": "r²SCAN+rVV10, with Löwdin's projections of the states", "program": "our DFT code", "known_error": "In our tests on 61 crystals, our DFT code and VASP agreed within 0.05 eV on a centre and 1 point on a share nine times in ten, but another choice of orbitals often changes a share by 10 to 60% of itself, and typically moves a centre by 0.1 eV, or by 0.3 for an early metal's d and 0.7 for a metal's p."}, "notes": ["Our DFT code projects the states on free atoms' orbitals, made orthogonal by Löwdin's method, and our own script averages over energy, so counts and shares are approximate.", "A shell's centre is the mean energy of the middle 80% of its filled states, over all its element's atoms, and its marks are the means around their 10% and 90% points. Its count includes its share of the bonds, so a formally empty shell has one too.", "Energies are from the valence-band top, and states are counted down to −12 eV. A shell may have gaps between its marks, so its centre is a mean and needn't be a level. Weight in a distant band can pull a mark far out, and the centre too.", "The shares of the highest filled and the lowest empty state are means over any states that are degenerate with them. Those within 0.3 eV can differ, since a flatter band nearby can outweigh that state.", "The rest of the states lies in shells that aren't named, such as most elements' outer s, or in no orbital, as between the atoms. Most metals' empty p shells aren't projected on, so their neighbours' counts and shares take in part of that weight.", "The remaining notes are on the crystal's structure and ground state.", "r²SCAN binds monovalent Cu in oxides too weakly against divalent Cu and the metal, by about 0.1 eV for each Cu atom in our test against measurement. So it makes Cu₂O unstable against CuO and Cu, though the real one is stable.", "Without a U, the gap in r²SCAN+rVV10 of a compound with moments on an open d shell can be several times too narrow.", "r²SCAN+rVV10 can choose the wrong magnetic order, or give one to a crystal that really has none."], "caution": "Some of these results are doubtful; see the notes after them.", "values": {"filled_shells": {"N 2p": {"electrons_per_atom": 3.7, "centre_eV": -5.85, "lower_mark_eV": -11.0, "upper_mark_eV": -1.4}, "H 1s": {"electrons_per_atom": 0.6, "centre_eV": -5.95, "lower_mark_eV": -9.9, "upper_mark_eV": -3.8}, "Cu 3d": {"electrons_per_atom": 9.3, "centre_eV": -2.27, "lower_mark_eV": -4.4, "upper_mark_eV": -1.1}, "C 2p": {"electrons_per_atom": 2.7, "centre_eV": -5.53, "lower_mark_eV": -9.4, "upper_mark_eV": -2.0}, "O 2p": {"electrons_per_atom": 4.7, "centre_eV": -3.62, "lower_mark_eV": -7.4, "upper_mark_eV": -1.1}}, "shares_within_0.3_eV_of_the_valence_band_top_percent": {"O 2p": 33, "Cu 3d": 31, "N 2p": 18, "C 2p": 7, "H 1s": 2, "the rest": 9}, "shares_within_0.3_eV_of_the_conduction_band_bottom_percent": {"Cu 3d": 57, "O 2p": 19, "N 2p": 12, "C 2p": 3, "H 1s": 1, "the rest": 8}, "shares_of_the_highest_filled_state_percent": {"O 2p": 33, "Cu 3d": 31, "N 2p": 19, "C 2p": 7, "H 1s": 2, "the rest": 9}, "shares_of_the_lowest_empty_state_percent": {"Cu 3d": 57, "O 2p": 19, "N 2p": 12, "C 2p": 3, "H 1s": 2, "the rest": 8}, "other_spins_edge_below_the_valence_band_top_eV": 0.63, "other_spins_edge_above_the_conduction_band_bottom_eV": 0.86, "top_and_bottom_have_opposite_spins": true}, "structure": {"cell": {"a": 7.118, "b": 8.381, "c": 8.549, "alpha": 75.06, "beta": 71.28, "gamma": 81.17}, "sites": [["N", "2i", 0.1364, 0.207, 0.9556], ["N", "2i", 0.3734, 0.6605, 0.8628], ["H", "2i", -0.0128, 0.6946, 0.5095], ["H", "2i", 0.0406, 0.2203, 0.2067], ["H", "2i", 0.088, 0.8703, 0.5187], ["H", "2i", 0.1845, 0.4866, 0.1581], ["H", "2i", 0.2502, 0.6951, 0.4642], ["H", "2i", 0.2485, 0.2203, 0.6975], ["H", "2i", 0.3099, 0.0664, 0.3304], ["H", "2i", 0.3306, 0.7117, 0.967], ["H", "2i", 0.4045, 0.478, 0.6289], ["H", "2i", 0.4524, 1.0103, 0.6517], ["H", "2i", 0.4853, 0.9359, 0.8567], ["Cu", "1a", 0, 0, 0], ["C", "2i", 0.1148, 0.7705, 0.4518], ["C", "2i", 0.1225, 0.282, 0.0809], ["C", "2i", 0.1274, 0.8388, 0.2677], ["C", "2i", 0.2033, 0.4295, 0.0532], ["C", "2i", 0.2379, 0.2805, 0.7978], ["C", "2i", 0.3057, 0.5074, 0.8878], ["C", "2i", 0.3251, 0.4273, 0.7584], ["C", "2i", 0.468, 0.0831, 0.2722], ["C", "2i", 0.4951, 0.749, 0.7169], ["O", "2i", 0.0072, 0.0466, 0.7622], ["O", "2i", 0.2585, 0.7822, 0.1552], ["O", "2i", 0.4318, 0.3021, 0.4134]], "relaxed_in": "r²SCAN+rVV10", "starting_structure": "a measured one from the Crystallography Open Database"}, "ground_state": {"method": "r²SCAN+rVV10", "program": "our DFT code", "energy_above_hull_meV_per_atom": 163, "magnetic_order": "ferromagnetic", "kind_of_order_is_decided_in_this_method": false}, "notes_on_the_results": {"notes": ["What a shell has below the lowest energy that is counted, as in the 2s bands of N, O and F, is left out, so its count can be short. That limit may run through a band here, so the marks and centres of N 2p may depend on it.", "The remaining notes are on the crystal's structure and ground state.", "Its volume ends 9% smaller and its cell's a ends 7% shorter than in the measured structure from which it began. The calculation leaves out thermal and zero-point expansion.", "The magnetic order is undecided, since the lowest states are too close to rank with confidence. The spins lie 7.1 Å or more apart and hardly couple, so they would be paramagnetic at all but the lowest temperatures."]}, "run_times": {"this_property": ["Our DFT code, r²SCAN+rVV10 single point with density of states (51 atoms, 48 k-points, 441-point k-mesh for the density of states, spin-polarised): 3.8 min on 16 vCPUs (AMD EPYC)."]}}